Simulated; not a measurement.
{"formula": "BaCaMgP2", "space_group": "Cmc2_1", "property": "electronic permittivity and Born charges", "method": {"name": "HSE06 perturbation theory, with the ions held, on the structure from r²SCAN+rVV10", "program": "dft", "known_error": "In our tests of HSE06 on 19 crystals without moments, the electronic permittivity was typically 2% from the measured one, and at worst 35% too low."}, "notes": ["The indices and the reflectance, at normal incidence, hold well below the gap and above the vibrations, and the polarisability is by Clausius and Mossotti's relation. A single permittivity is a mean over directions, and the single index and the reflectance follow from the mean electronic permittivity. The principal indices are listed lowest first, and the birefringence is their spread.", "Tensors have x along a and y in the plane of a and b, and a Born tensor is that of the atom at its site's listed position, with a row for each direction of the field. An element's sites are numbered in the structure's order.", "The structure's stability wasn't tested in HSE06."], "caution": "Some of these results are doubtful; see the notes after them.", "structure": {"cell": {"a": 4.34, "b": 17.305, "c": 6.976}, "sites": [["Ba", "4a", 0, 0.1988, 0], ["Ca", "4a", 0, 0.0271, 0.2953], ["Mg", "4a", 0, 0.4078, 0.131], ["P", "4a", 0, 0.1617, 0.5381], ["P", "4a", 0, 0.4469, 0.5028]], "relaxed_in": "r²SCAN+rVV10", "starting_structure": "a calculated one from the Open Quantum Materials Database"}, "values": {"electronic_permittivity": 7.23, "refractive_index": 2.69, "principal_refractive_indices": [2.675, 2.685, 2.705], "birefringence": 0.03, "reflectance_below_the_gap": 0.21, "electronic_polarisability_Å3_per_formula_unit": 21.1, "electronic_permittivity_tensor": [[7.21, 0, 0], [0, 7.32, 0], [0, 0, 7.16]], "born_charges_e": [{"site": "Ba", "mean": 2.66, "tensor": [[2.43, 0, 0], [0, 3.25, 0.31], [0, 0.31, 2.3]]}, {"site": "Ca", "mean": 2.09, "tensor": [[2.35, 0, 0], [0, 1.74, 0.14], [0, 0.15, 2.19]]}, {"site": "Mg", "mean": 1.67, "tensor": [[1.84, 0, 0], [0, 1.54, 0.13], [0, -0.01, 1.62]]}, {"site": "P1", "mean": -3.22, "tensor": [[-3.22, 0, 0], [0, -3.45, 0.08], [0, -0.02, -2.97]]}, {"site": "P2", "mean": -3.2, "tensor": [[-3.4, 0, 0], [0, -3.07, -0.3], [0, -0.17, -3.14]]}]}, "ground_state": {"method": "r²SCAN+rVV10", "program": "dft", "energy_above_hull_meV_per_atom": 0, "magnetic_order": "none"}, "notes_on_the_results": {"notes": ["Those differ slightly, which adds to the error of any difference between the runs, and can by itself fail a check.", "The field's k-mesh was a little too coarse. So HSE06's response is corrected by two thirds of the change that r²SCAN shows from that mesh to a converged one, since HSE06's electronic permittivity changed by about that share in our tests. Uncorrected, the mean electronic permittivity is 7.06.", "Where the gap without exact exchange is narrow or closed, as it is here, HSE06's electronic permittivity can be far off.", "The remaining notes are on the crystal's structure and ground state.", "At its size, the gap in r²SCAN+rVV10 is typically 20 to 40% too narrow, by our tests, and can be under half the real one."]}, "run_times": {"this_property": ["HSE06 single point (10 atoms, 36 k-points): 26 s on 16 vCPUs (Intel Xeon).", "HSE06 DFPT permittivity and Born charges with their ground state (10 atoms, 36 k-points): 10 min on 32 vCPUs (Intel Xeon).", "r²SCAN DFPT permittivity and Born charges with their ground state (10 atoms, 36 k-points): 54 s on 16 vCPUs (Intel Xeon).", "r²SCAN DFPT permittivity and Born charges with their ground state (10 atoms, 120 k-points, further k-points of its own for the field's response): 31 s on 16 vCPUs (AMD EPYC).", "Together these used 6.0 vCPU-hours."]}}